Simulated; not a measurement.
{"formula": "CaC12", "space_group": "P6/mmm", "property": "plasma frequency and Fermi velocity", "method": {"name": "r²SCAN+rVV10", "program": "The DFT code and BoltzTraP2 26.3.1", "known_error": "In our tests on 28 metals, its plasma frequencies missed the measured ones by 13% in the median and were mostly too high, most of all in the magnets Fe and FeSn, at 1.7 and 2.6 times the measured."}, "notes": ["BoltzTraP2 interpolated the bands from 819 irreducible k-points. The sums over the Fermi surface are at 300 K, without spin–orbit coupling. The plasma frequency is Drude's, unscreened. All electrons are taken to have one mean free path λ, which isn't calculated. Correlations that make electrons heavier are left out."], "structure": {"cell": {"a": 4.287, "c": 7.743}, "sites": [["Ca", "1a", 0, 0, 0], ["C", "12n", 0.3331, 0, 0.293]], "relaxed_in": "r²SCAN+rVV10", "starting_structure": "a calculated one, made by putting other elements into a structure from the Materials Project or the Crystallography Open Database and relaxing it with the learned potential PET-OMat"}, "values": {"plasma_frequency_eV": 5.28, "rms_fermi_velocity_1e5_m_per_s": 7.4, "resistivity_times_mean_free_path_1e-16_ohm_m2": 13.5, "lowest_plasma_frequency_eV": 2.49, "highest_plasma_frequency_eV": 6.22, "resistivity_times_mean_free_path_along_best_axis_1e-16_ohm_m2": 9.91, "resistivity_times_mean_free_path_along_worst_axis_1e-16_ohm_m2": 49.2}, "ground_state": {"method": "r²SCAN+rVV10", "program": "dft", "energy_above_hull_meV_per_atom": 28, "magnetic_order": "none"}, "notes_on_the_results": {"notes": ["The plasma frequency is 6.22 eV in the ab plane and 2.49 along c, with a root mean square of 5.28. On their own k-mesh, these sums have 0.18 states per eV and atom at the Fermi level.", "The resistivity times λ is 9.91 × 10⁻¹⁶ Ω m² in the ab plane and 49.2 along c, with a harmonic mean of 13.5."]}, "run_times": {"this_property": ["r²SCAN+rVV10 single point with band energies, 7 runs (13 atoms, 405 k-points): from 6 s (bands at 64 k-points) to 9 s (bands at 819 k-points) on 16 vCPUs (AMD EPYC), summing to 53 s.", "BoltzTraP2, band interpolation and Boltzmann transport, 4 runs (13 atoms, 5 bands): from 5 s (135 irreducible k-points) to 11 s (819 irreducible k-points) on 4 vCPUs (AMD EPYC), summing to 30 s.", "Together these used 16 vCPU-minutes."]}}